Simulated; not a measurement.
{"material": "amorphous Sn₀.₆Si₀.₄O₂ on 4H-SiC", "family": "amorphous insulators on GaN and silicon carbide", "design": {"channel": "4H-SiC", "host": "Sn", "guest": "Si", "share": 0.4, "nitrogen": 0}, "what": "one periodic stack of amorphous Sn₀.₆Si₀.₄O₂ and 4H-SiC(0001), with two interfaces", "formula": "Sn21C120H24O82Si134", "method": "Quenched from the melt with the learned potential PET-MAD, and partly relaxed in r²SCAN with the channel's inner planes held. The barriers use this stack's line-up, HSE06 edges for the channel, and dielectric-dependent PBE0 edges for the vibrating glass. The channel is two mirrored halves, whose backs are capped with hydrogen and face each other across a gap.", "check_against_measurements": {"summary": "Barriers for holes were compared with 18 photoemission values from three groups, mostly of simple oxides on GaN. A change of insulator within one group's values was 0.63 eV off, against 1.03 eV for predicting no change, but among the metal oxides alone it was hardly better than predicting no change. Barriers for electrons failed the same check (1.6 eV off, no better than no change), and oxynitrides, the interface's own dipole and the other properties are unchecked.", "properties": {"barrier for holes": {"bar": "missed, with an error in a change of 0.63 eV, where 0.5 was allowed and predicting no change gives 1.03", "least_change_taken_as_resolved": "0.65 eV"}}, "failed": {"barrier for electrons": "an error in a change of 1.63 eV, against a bar of 0.50 and 1.60 for predicting no change"}}, "known_limit": "Against 12 measured cases on GaN and SiC, ten of this method's conduction edges were within about 0.8 eV, as often high as low. MgO's was about 3 eV too low, and that of an oxide of Al and Ti 1.5 eV too high. So a change in the barrier for electrons between insulators was no better than predicting none.", "caveats": ["By our own rule, a cell is partly crystallised if its cations' strongest Bragg peak is over half a perfect crystal's. Glassy ones have 0.15 to 0.4 of it, and some lie between.", "The hybrid's gaps of these glasses can miss those of real films by about 2 eV either way. Silica's is 9.9 eV against a measured 8.9 (Afanas'ev and Stesmans, 2000), and MgO's barriers on GaN are 2.3 eV for holes and 0.1 for electrons, against a measured 1.2 and 2.8 (Supardan and colleagues, 2019)."], "quench_ps": 13.8, "partly_crystallised": false, "strongest_bragg_peak_of_the_cations": 0.289, "barriers_ev": {"electrons": null, "holes": null}, "r2scan_gap_at_one_k_point_ev": 0.091, "largest_force_left_ev_angstrom": 0.103, "structure_from_learned_potential": {"lattice_angstrom": [[9.228, 5.328, 0.0], [-9.228, 5.328, 0.0], [0.0, 0.0, 48.234]], "sites_fractional": [["Si", 0.9998, 0.4993, 0.567], ["Si", 0.1655, 0.8354, 0.5686], ["Si", 0.9982, 0.0021, 0.5693], ["Si", 0.1652, 0.3346, 0.5674], ["Si", 0.3317, 0.6699, 0.5674], ["Si", 0.3311, 0.1686, 0.5693], ["Si", 0.4971, 0.5006, 0.5685], ["Si", 0.6638, 0.8324, 0.5686], ["Si", 0.4991, 0.0001, 0.5681], ["Si", 0.6703, 0.3387, 0.5701], ["Si", 0.8341, 0.6672, 0.5689], ["Si", 0.8332, 0.1683, 0.5698], ["C", 0.1655, 0.6691, 0.5547], ["C", 0.333, 0.002, 0.5556], ["C", 0.1647, 0.1663, 0.5549], ["C", 0.3329, 0.5023, 0.5545], ["C", 0.5, 0.8355, 0.5544], ["C", 0.5006, 0.335, 0.5562], ["C", 0.6659, 0.6661, 0.5557], ["C", 0.8314, 0.0008, 0.5561], ["C", 0.6669, 0.169, 0.5563], ["C", 0.8336, 0.5017, 0.5546], ["C", 0.9991, 0.8359, 0.5556], ["C", 0.9976, 0.3315, 0.5546], ["Si", 0.1664, 0.6673, 0.516], ["Si", 0.3332, 0.0004, 0.5164], ["Si", 0.1661, 0.1661, 0.5163], ["Si", 0.3335, 0.5004, 0.516], ["Si", 0.5002, 0.8338, 0.5159], ["Si", 0.5003, 0.3338, 0.5168], ["Si", 0.6664, 0.6662, 0.5165], ["Si", 0.8331, 0.0004, 0.5167], ["Si", 0.667, 0.1674, 0.5168], ["Si", 0.8329, 0.5002, 0.5161], ["Si", 0.9998, 0.8339, 0.5165], ["Si", 0.9991, 0.3324, 0.516], ["C", 0.1667, 0.5, 0.503], ["C", 0.3333, 0.8333, 0.503], ["C", 0.1667, 1.0, 0.503], ["C", 0.3333, 0.3333, 0.503], ["C", 0.5, 0.6667, 0.503], ["C", 0.5, 0.1667, 0.503], ["C", 0.6667, 0.5, 0.503], ["C", 0.8333, 0.8333, 0.503], ["C", 0.6667, 1.0, 0.503], ["C", 0.8333, 0.3333, 0.503], ["C", 0.0, 0.6667, 0.503], ["C", 0.0, 0.1667, 0.503], ["Si", 0.1667, 0.5, 0.4637], ["Si", 0.3333, 0.8333, 0.4637], ["Si", 0.1667, 1.0, 0.4637], ["Si", 0.3333, 0.3333, 0.4637], ["Si", 0.5, 0.6667, 0.4637], ["Si", 0.5, 0.1667, 0.4637], ["Si", 0.6667, 0.5, 0.4637], ["Si", 0.8333, 0.8333, 0.4637], ["Si", 0.6667, 1.0, 0.4637], ["Si", 0.8333, 0.3333, 0.4637], ["Si", 0.0, 0.6667, 0.4637], ["Si", 0.0, 0.1667, 0.4637], ["C", 0.1667, 0.6667, 0.4507], ["C", 0.3333, 0.0, 0.4507], ["C", 0.1667, 0.1667, 0.4507], ["C", 0.3333, 0.5, 0.4507], ["C", 0.5, 0.8333, 0.4507], ["C", 0.5, 0.3333, 0.4507], ["C", 0.6667, 0.6667, 0.4507], ["C", 0.8333, 0.0, 0.4507], ["C", 0.6667, 0.1667, 0.4507], ["C", 0.8333, 0.5, 0.4507], ["C", 0.0, 0.8333, 0.4507], ["C", 0.0, 0.3333, 0.4507], ["Si", 0.1667, 0.6667, 0.4115], ["Si", 0.3333, 0.0, 0.4115], ["Si", 0.1667, 0.1667, 0.4115], ["Si", 0.3333, 0.5, 0.4115], ["Si", 0.5, 0.8333, 0.4115], ["Si", 0.5, 0.3333, 0.4115], ["Si", 0.6667, 0.6667, 0.4115], ["Si", 0.8333, 0.0, 0.4115], ["Si", 0.6667, 0.1667, 0.4115], ["Si", 0.8333, 0.5, 0.4115], ["Si", 0.0, 0.8333, 0.4115], ["Si", 0.0, 0.3333, 0.4115], ["C", 1.0, 0.5, 0.3986], ["C", 0.1667, 0.8333, 0.3986], ["C", 0.0, 0.0, 0.3986], ["C", 0.1667, 0.3333, 0.3986], ["C", 0.3333, 0.6667, 0.3986], ["C", 0.3333, 0.1667, 0.3986], ["C", 0.5, 0.5, 0.3986], ["C", 0.6667, 0.8333, 0.3986], ["C", 0.5, 1.0, 0.3986], ["C", 0.6667, 0.3333, 0.3986], ["C", 0.8333, 0.6667, 0.3986], ["C", 0.8333, 0.1667, 0.3986], ["Si", 1.0, 0.5, 0.3593], ["Si", 0.1667, 0.8333, 0.3593], ["Si", 0.0, 0.0, 0.3593], ["Si", 0.1667, 0.3333, 0.3593], ["Si", 0.3333, 0.6667, 0.3593], ["Si", 0.3333, 0.1667, 0.3593], ["Si", 0.5, 0.5, 0.3593], ["Si", 0.6667, 0.8333, 0.3593], ["Si", 0.5, 1.0, 0.3593], ["Si", 0.6667, 0.3333, 0.3593], ["Si", 0.8333, 0.6667, 0.3593], ["Si", 0.8333, 0.1667, 0.3593], ["C", 0.1667, 0.6667, 0.3463], ["C", 0.3333, 0.0, 0.3463], ["C", 0.1667, 0.1667, 0.3463], ["C", 0.3333, 0.5, 0.3463], ["C", 0.5, 0.8333, 0.3463], ["C", 0.5, 0.3333, 0.3463], ["C", 0.6667, 0.6667, 0.3463], ["C", 0.8333, 0.0, 0.3463], ["C", 0.6667, 0.1667, 0.3463], ["C", 0.8333, 0.5, 0.3463], ["C", 0.0, 0.8333, 0.3463], ["C", 0.0, 0.3333, 0.3463], ["H", 0.1667, 0.6667, 0.3241], ["H", 0.3333, 0.0, 0.3241], ["H", 0.1667, 0.1667, 0.3241], ["H", 0.3333, 0.5, 0.3241], ["H", 0.5, 0.8333, 0.3241], ["H", 0.5, 0.3333, 0.3241], ["H", 0.6667, 0.6667, 0.3241], ["H", 0.8333, 0.0, 0.3241], ["H", 0.6667, 0.1667, 0.3241], ["H", 0.8333, 0.5, 0.3241], ["H", 0.0, 0.8333, 0.3241], ["H", 0.0, 0.3333, 0.3241], ["Si", 0.9976, 0.4965, 0.9985], ["Si", 0.1654, 0.8352, 0.9985], ["Si", 0.9869, 0.9897, 0.9977], ["Si", 0.1619, 0.3329, 0.9981], ["Si", 0.3342, 0.6693, 0.9993], ["Si", 0.3337, 0.1689, 0.9993], ["Si", 0.4983, 0.5012, 0.9995], ["Si", 0.6614, 0.8351, 0.0017], ["Si", 0.4989, 0.0001, 0.001], ["Si", 0.6673, 0.3332, 0.9991], ["Si", 0.8292, 0.6643, 0.0005], ["Si", 0.8335, 0.1664, 0.9999], ["C", 0.1654, 0.6676, 0.0115], ["C", 0.3316, 0.001, 0.0126], ["C", 0.1605, 0.1618, 0.0106], ["C", 0.3309, 0.5, 0.0122], ["C", 0.4962, 0.8335, 0.0149], ["C", 0.5002, 0.3348, 0.0127], ["C", 0.664, 0.6676, 0.0133], ["C", 0.8306, 0.9986, 0.0135], ["C", 0.6656, 0.1669, 0.013], ["C", 0.832, 0.4995, 0.0128], ["C", 0.998, 0.8316, 0.0126], ["C", 0.9986, 0.3331, 0.0136], ["Si", 0.1664, 0.6667, 0.0513], ["Si", 0.3328, 0.0001, 0.0518], ["Si", 0.1648, 0.1654, 0.0509], ["Si", 0.3325, 0.5, 0.0515], ["Si", 0.4992, 0.8332, 0.0528], ["Si", 0.5002, 0.3336, 0.0518], ["Si", 0.666, 0.6666, 0.0522], ["Si", 0.8336, 0.0001, 0.0521], ["Si", 0.6668, 0.167, 0.0519], ["Si", 0.8332, 0.4996, 0.0518], ["Si", 0.0, 0.8334, 0.0517], ["Si", 0.0, 0.3335, 0.0519], ["C", 0.1667, 0.5, 0.0651], ["C", 0.3333, 0.8333, 0.0651], ["C", 0.1667, 1.0, 0.0651], ["C", 0.3333, 0.3333, 0.0651], ["C", 0.5, 0.6667, 0.0651], ["C", 0.5, 0.1667, 0.0651], ["C", 0.6667, 0.5, 0.0651], ["C", 0.8333, 0.8333, 0.0651], ["C", 0.6667, 1.0, 0.0651], ["C", 0.8333, 0.3333, 0.0651], ["C", 0.0, 0.6667, 0.0651], ["C", 0.0, 0.1667, 0.0651], ["Si", 0.1667, 0.5, 0.1044], ["Si", 0.3333, 0.8333, 0.1044], ["Si", 0.1667, 1.0, 0.1044], ["Si", 0.3333, 0.3333, 0.1044], ["Si", 0.5, 0.6667, 0.1044], ["Si", 0.5, 0.1667, 0.1044], ["Si", 0.6667, 0.5, 0.1044], ["Si", 0.8333, 0.8333, 0.1044], ["Si", 0.6667, 1.0, 0.1044], ["Si", 0.8333, 0.3333, 0.1044], ["Si", 0.0, 0.6667, 0.1044], ["Si", 0.0, 0.1667, 0.1044], ["C", 0.1667, 0.6667, 0.1175], ["C", 0.3333, 0.0, 0.1175], ["C", 0.1667, 0.1667, 0.1175], ["C", 0.3333, 0.5, 0.1175], ["C", 0.5, 0.8333, 0.1175], ["C", 0.5, 0.3333, 0.1175], ["C", 0.6667, 0.6667, 0.1175], ["C", 0.8333, 0.0, 0.1175], ["C", 0.6667, 0.1667, 0.1175], ["C", 0.8333, 0.5, 0.1175], ["C", 0.0, 0.8333, 0.1175], ["C", 0.0, 0.3333, 0.1175], ["Si", 0.1667, 0.6667, 0.1566], ["Si", 0.3333, 0.0, 0.1566], ["Si", 0.1667, 0.1667, 0.1566], ["Si", 0.3333, 0.5, 0.1566], ["Si", 0.5, 0.8333, 0.1566], ["Si", 0.5, 0.3333, 0.1566], ["Si", 0.6667, 0.6667, 0.1566], ["Si", 0.8333, 0.0, 0.1566], ["Si", 0.6667, 0.1667, 0.1566], ["Si", 0.8333, 0.5, 0.1566], ["Si", 0.0, 0.8333, 0.1566], ["Si", 0.0, 0.3333, 0.1566], ["C", 1.0, 0.5, 0.1695], ["C", 0.1667, 0.8333, 0.1695], ["C", 0.0, 0.0, 0.1695], ["C", 0.1667, 0.3333, 0.1695], ["C", 0.3333, 0.6667, 0.1695], ["C", 0.3333, 0.1667, 0.1695], ["C", 0.5, 0.5, 0.1695], ["C", 0.6667, 0.8333, 0.1695], ["C", 0.5, 1.0, 0.1695], ["C", 0.6667, 0.3333, 0.1695], ["C", 0.8333, 0.6667, 0.1695], ["C", 0.8333, 0.1667, 0.1695], ["Si", 1.0, 0.5, 0.2088], ["Si", 0.1667, 0.8333, 0.2088], ["Si", 0.0, 0.0, 0.2088], ["Si", 0.1667, 0.3333, 0.2088], ["Si", 0.3333, 0.6667, 0.2088], ["Si", 0.3333, 0.1667, 0.2088], ["Si", 0.5, 0.5, 0.2088], ["Si", 0.6667, 0.8333, 0.2088], ["Si", 0.5, 1.0, 0.2088], ["Si", 0.6667, 0.3333, 0.2088], ["Si", 0.8333, 0.6667, 0.2088], ["Si", 0.8333, 0.1667, 0.2088], ["C", 0.1667, 0.6667, 0.2219], ["C", 0.3333, 0.0, 0.2219], ["C", 0.1667, 0.1667, 0.2219], ["C", 0.3333, 0.5, 0.2219], ["C", 0.5, 0.8333, 0.2219], ["C", 0.5, 0.3333, 0.2219], ["C", 0.6667, 0.6667, 0.2219], ["C", 0.8333, 0.0, 0.2219], ["C", 0.6667, 0.1667, 0.2219], ["C", 0.8333, 0.5, 0.2219], ["C", 0.0, 0.8333, 0.2219], ["C", 0.0, 0.3333, 0.2219], ["H", 0.1667, 0.6667, 0.2441], ["H", 0.3333, 0.0, 0.2441], ["H", 0.1667, 0.1667, 0.2441], ["H", 0.3333, 0.5, 0.2441], ["H", 0.5, 0.8333, 0.2441], ["H", 0.5, 0.3333, 0.2441], ["H", 0.6667, 0.6667, 0.2441], ["H", 0.8333, 0.0, 0.2441], ["H", 0.6667, 0.1667, 0.2441], ["H", 0.8333, 0.5, 0.2441], ["H", 0.0, 0.8333, 0.2441], ["H", 0.0, 0.3333, 0.2441], ["O", 0.1664, 0.8428, 0.6021], ["O", 0.9327, 0.332, 0.6502], ["O", 0.6976, 0.6049, 0.8255], ["Sn", 0.7761, 0.8896, 0.7449], ["O", 0.2216, 0.4231, 0.7972], ["Sn", 0.9373, 0.2209, 0.7854], ["O", 0.0904, 0.5578, 0.8174], ["O", 0.6434, 0.8238, 0.8132], ["Si", 0.6212, 0.6969, 0.8343], ["O", 0.5458, 0.5226, 0.706], ["O", 0.6952, 0.4624, 0.9175], ["O", 0.7952, 0.8596, 0.7055], ["Si", 0.86, 0.7989, 0.9448], ["O", 0.8378, 0.1619, 0.9669], ["Si", 0.1581, 0.8368, 0.6355], ["O", 0.9916, 0.4847, 0.9654], ["Si", 0.3105, 0.7431, 0.7124], ["O", 0.2312, 0.0335, 0.9214], ["Sn", 0.5182, 0.76, 0.8886], ["O", 0.3625, 0.9092, 0.7209], ["Sn", 0.3516, 0.5079, 0.716], ["O", 0.531, 0.1946, 0.75], ["O", 0.3714, 0.3184, 0.9186], ["O", 0.3311, 0.9415, 0.6462], ["O", 0.511, 0.8492, 0.6484], ["O", 0.3622, 0.6995, 0.9656], ["O", 0.5324, 0.0611, 0.7958], ["Sn", 0.1315, 0.5048, 0.6636], ["O", 0.1587, 0.4993, 0.9192], ["O", 0.481, 0.5002, 0.6032], ["O", 0.5196, 0.1861, 0.9243], ["O", 0.1254, 0.174, 0.648], ["O", 0.8167, 0.6656, 0.9668], ["Sn", 0.5674, 0.5316, 0.9287], ["Si", 0.8243, 0.1679, 0.6374], ["Si", 0.6834, 0.3182, 0.9319], ["O", 0.4457, 0.7204, 0.7], ["O", 0.6524, 0.1188, 0.646], ["O", 0.4942, 0.5036, 0.9661], ["Si", 0.3686, 0.1758, 0.9329], ["O", 0.1631, 0.3357, 0.6005], ["Sn", 0.8654, 0.5169, 0.6237], ["O", 0.9657, 0.5454, 0.8718], ["O", 0.181, 0.6699, 0.6907], ["O", 0.7925, 0.5136, 0.6611], ["Sn", 0.1412, 0.5887, 0.7746], ["Sn", 0.2244, 0.3705, 0.9015], ["O", 0.0369, 0.2128, 0.9125], ["Si", 0.4988, 0.1822, 0.7843], ["O", 0.2183, 0.7914, 0.9135], ["Sn", 0.6053, 0.4913, 0.6676], ["O", 0.8124, 0.2991, 0.9203], ["O", 0.5736, 0.2866, 0.7001], ["Si", 0.8991, 0.6644, 0.7618], ["Si", 0.7256, 0.484, 0.8113], ["O", 0.8412, 0.665, 0.6025], ["O", 0.1584, 0.4404, 0.8632], ["Sn", 0.2961, 0.316, 0.6265], ["O", 0.8808, 0.8065, 0.7632], ["O", 0.0614, 0.1473, 0.7704], ["Si", 0.0063, 0.0205, 0.6365], ["Sn", 0.2625, 0.2791, 0.7804], ["O", 0.3491, 0.1781, 0.9659], ["Sn", 0.151, 0.624, 0.8902], ["O", 0.3408, 0.725, 0.8661], ["Sn", 0.9828, 0.3191, 0.942], ["O", 0.0792, 0.6599, 0.6432], ["O", 0.5926, 0.3603, 0.7907], ["O", 0.0663, 0.706, 0.7567], ["O", 0.6429, 0.8421, 0.9681], ["O", 0.3074, 0.5127, 0.6455], ["O", 0.3889, 0.3898, 0.7473], ["O", 0.6523, 0.8217, 0.602], ["O", 0.5201, 0.867, 0.9208], ["O", 0.1547, 0.3359, 0.965], ["Si", 0.1492, 0.8667, 0.9316], ["O", 0.9767, 0.3939, 0.7648], ["O", 0.6735, 0.3341, 0.9657], ["O", 0.6722, 0.778, 0.8646], ["O", 0.3247, 0.1752, 0.6026], ["O", 0.9064, 0.2235, 0.8254], ["O", 0.3388, 0.7254, 0.7963], ["O", 0.4975, 0.9954, 0.6019], ["O", 0.9809, 0.8033, 0.9241], ["O", 0.6719, 0.0322, 0.7021], ["O", 0.4338, 0.3278, 0.6546], ["O", 0.2739, 0.6273, 0.7394], ["O", 0.1736, 0.4, 0.6952], ["O", 0.5661, 0.7833, 0.7534], ["Sn", 0.939, 0.404, 0.8432], ["Sn", 0.4829, 0.6736, 0.624], ["O", 0.8335, 0.1673, 0.6039], ["O", 0.0505, 0.8978, 0.6461], ["O", 0.4979, 0.9842, 0.9671], ["O", 0.4544, 0.5671, 0.8373], ["O", 0.9998, 0.4905, 0.6002], ["Sn", 0.5374, 0.0956, 0.7122], ["Si", 0.5054, 0.8471, 0.9539], ["Si", 0.4943, 0.9836, 0.6348], ["O", 0.7839, 0.5494, 0.7391], ["O", 0.9442, 0.9474, 0.9644], ["O", 0.6197, 0.6829, 0.656], ["O", 0.7511, 0.3841, 0.8323], ["O", 0.4347, 0.5582, 0.9019], ["O", 0.8608, 0.5787, 0.7912], ["Sn", 0.5462, 0.8834, 0.7864], ["O", 0.6884, 0.3546, 0.6036], ["O", 0.7145, 0.7456, 0.9257], ["O", 0.9895, 0.004, 0.603], ["O", 0.1678, 0.8493, 0.9648], ["Sn", 0.2814, 0.5771, 0.8303], ["Sn", 0.5838, 0.4008, 0.7345], ["Sn", 0.653, 0.8615, 0.6794], ["O", 0.7633, 0.0428, 0.7691], ["O", 0.3344, 0.6827, 0.6007], ["O", 0.8496, 0.0261, 0.6484], ["O", 0.3339, 0.1466, 0.7899]]}, "structure_after_r2scan": {"lattice_angstrom": [[9.228, 5.328, 0.0], [-9.228, 5.328, 0.0], [0.0, 0.0, 48.234]], "sites_fractional": [["Si", 0.0035, 0.4992, 0.5666], ["Si", 0.1679, 0.8348, 0.5684], ["Si", 0.0008, 0.0016, 0.5689], ["Si", 0.1676, 0.3346, 0.5674], ["Si", 0.3335, 0.6699, 0.5671], ["Si", 0.334, 0.1684, 0.5691], ["Si", 0.4997, 0.5003, 0.5681], ["Si", 0.6665, 0.833, 0.5682], ["Si", 0.5019, 0.0002, 0.5682], ["Si", 0.6725, 0.3384, 0.5701], ["Si", 0.8365, 0.6677, 0.5687], ["Si", 0.8359, 0.168, 0.5696], ["C", 0.1675, 0.6689, 0.5547], ["C", 0.3352, 0.0016, 0.556], ["C", 0.1671, 0.1664, 0.5552], ["C", 0.3349, 0.5021, 0.5548], ["C", 0.5018, 0.8355, 0.5545], ["C", 0.5028, 0.3347, 0.5563], ["C", 0.6681, 0.6663, 0.5558], ["C", 0.8339, 0.0009, 0.5562], ["C", 0.6691, 0.1689, 0.5567], ["C", 0.836, 0.5017, 0.5549], ["C", 0.0014, 0.8356, 0.5558], ["C", 1.0, 0.3312, 0.5548], ["Si", 0.1669, 0.6674, 0.5158], ["Si", 0.3336, 0.0004, 0.5164], ["Si", 0.1666, 0.1662, 0.5162], ["Si", 0.3338, 0.5004, 0.5159], ["Si", 0.5005, 0.8339, 0.5158], ["Si", 0.5009, 0.3337, 0.5166], ["Si", 0.6669, 0.6663, 0.5163], ["Si", 0.8335, 0.0005, 0.5165], ["Si", 0.6675, 0.1674, 0.5167], ["Si", 0.8335, 0.5002, 0.5161], ["Si", 0.0003, 0.8338, 0.5163], ["Si", 0.9996, 0.3323, 0.5159], ["C", 0.1667, 0.5, 0.503], ["C", 0.3333, 0.8333, 0.503], ["C", 0.1667, 1.0, 0.503], ["C", 0.3333, 0.3333, 0.503], ["C", 0.5, 0.6667, 0.503], ["C", 0.5, 0.1667, 0.503], ["C", 0.6667, 0.5, 0.503], ["C", 0.8333, 0.8333, 0.503], ["C", 0.6667, 1.0, 0.503], ["C", 0.8333, 0.3333, 0.503], ["C", 0.0, 0.6667, 0.503], ["C", 0.0, 0.1667, 0.503], ["Si", 0.1667, 0.5, 0.4637], ["Si", 0.3333, 0.8333, 0.4637], ["Si", 0.1667, 1.0, 0.4637], ["Si", 0.3333, 0.3333, 0.4637], ["Si", 0.5, 0.6667, 0.4637], ["Si", 0.5, 0.1667, 0.4637], ["Si", 0.6667, 0.5, 0.4637], ["Si", 0.8333, 0.8333, 0.4637], ["Si", 0.6667, 1.0, 0.4637], ["Si", 0.8333, 0.3333, 0.4637], ["Si", 0.0, 0.6667, 0.4637], ["Si", 0.0, 0.1667, 0.4637], ["C", 0.1667, 0.6667, 0.4507], ["C", 0.3333, 0.0, 0.4507], ["C", 0.1667, 0.1667, 0.4507], ["C", 0.3333, 0.5, 0.4507], ["C", 0.5, 0.8333, 0.4507], ["C", 0.5, 0.3333, 0.4507], ["C", 0.6667, 0.6667, 0.4507], ["C", 0.8333, 0.0, 0.4507], ["C", 0.6667, 0.1667, 0.4507], ["C", 0.8333, 0.5, 0.4507], ["C", 0.0, 0.8333, 0.4507], ["C", 0.0, 0.3333, 0.4507], ["Si", 0.1667, 0.6667, 0.4115], ["Si", 0.3333, 0.0, 0.4115], ["Si", 0.1667, 0.1667, 0.4115], ["Si", 0.3333, 0.5, 0.4115], ["Si", 0.5, 0.8333, 0.4115], ["Si", 0.5, 0.3333, 0.4115], ["Si", 0.6667, 0.6667, 0.4115], ["Si", 0.8333, 0.0, 0.4115], ["Si", 0.6667, 0.1667, 0.4115], ["Si", 0.8333, 0.5, 0.4115], ["Si", 0.0, 0.8333, 0.4115], ["Si", 0.0, 0.3333, 0.4115], ["C", 1.0, 0.5, 0.3986], ["C", 0.1667, 0.8333, 0.3986], ["C", 0.0, 0.0, 0.3986], ["C", 0.1667, 0.3333, 0.3986], ["C", 0.3333, 0.6667, 0.3986], ["C", 0.3333, 0.1667, 0.3986], ["C", 0.5, 0.5, 0.3986], ["C", 0.6667, 0.8333, 0.3986], ["C", 0.5, 1.0, 0.3986], ["C", 0.6667, 0.3333, 0.3986], ["C", 0.8333, 0.6667, 0.3986], ["C", 0.8333, 0.1667, 0.3986], ["Si", 1.0, 0.5, 0.3593], ["Si", 0.1667, 0.8333, 0.3593], ["Si", 0.0, 0.0, 0.3593], ["Si", 0.1667, 0.3333, 0.3593], ["Si", 0.3333, 0.6667, 0.3593], ["Si", 0.3333, 0.1667, 0.3593], ["Si", 0.5, 0.5, 0.3593], ["Si", 0.6667, 0.8333, 0.3593], ["Si", 0.5, 1.0, 0.3593], ["Si", 0.6667, 0.3333, 0.3593], ["Si", 0.8333, 0.6667, 0.3593], ["Si", 0.8333, 0.1667, 0.3593], ["C", 0.1667, 0.6667, 0.3463], ["C", 0.3333, 0.0, 0.3463], ["C", 0.1667, 0.1667, 0.3463], ["C", 0.3333, 0.5, 0.3463], ["C", 0.5, 0.8333, 0.3463], ["C", 0.5, 0.3333, 0.3463], ["C", 0.6667, 0.6667, 0.3463], ["C", 0.8333, 0.0, 0.3463], ["C", 0.6667, 0.1667, 0.3463], ["C", 0.8333, 0.5, 0.3463], ["C", 0.0, 0.8333, 0.3463], ["C", 0.0, 0.3333, 0.3463], ["H", 0.1667, 0.6667, 0.3241], ["H", 0.3333, 0.0, 0.3241], ["H", 0.1667, 0.1667, 0.3241], ["H", 0.3333, 0.5, 0.3241], ["H", 0.5, 0.8333, 0.3241], ["H", 0.5, 0.3333, 0.3241], ["H", 0.6667, 0.6667, 0.3241], ["H", 0.8333, 0.0, 0.3241], ["H", 0.6667, 0.1667, 0.3241], ["H", 0.8333, 0.5, 0.3241], ["H", 0.0, 0.8333, 0.3241], ["H", 0.0, 0.3333, 0.3241], ["Si", 0.9992, 0.4958, 0.9984], ["Si", 0.1652, 0.8331, 0.999], ["Si", 0.9885, 0.99, 0.9983], ["Si", 0.1633, 0.3311, 0.9986], ["Si", 0.3339, 0.6677, 0.9999], ["Si", 0.3348, 0.1665, 1.0], ["Si", 0.4978, 0.4995, 0.0004], ["Si", 0.662, 0.8332, 0.002], ["Si", 0.4993, 0.9982, 0.001], ["Si", 0.6677, 0.3317, 0.9993], ["Si", 0.8281, 0.663, 0.0006], ["Si", 0.8343, 0.165, 0.9999], ["C", 0.1652, 0.6661, 0.0116], ["C", 0.3318, 0.9987, 0.0126], ["C", 0.1621, 0.1608, 0.0107], ["C", 0.3305, 0.4984, 0.0124], ["C", 0.4969, 0.8321, 0.0148], ["C", 0.5008, 0.3334, 0.0127], ["C", 0.6641, 0.6659, 0.0134], ["C", 0.8309, 0.9975, 0.0134], ["C", 0.666, 0.1655, 0.0126], ["C", 0.8327, 0.4987, 0.0122], ["C", 0.9974, 0.8299, 0.0123], ["C", 0.9994, 0.3319, 0.0134], ["Si", 0.1664, 0.6664, 0.0515], ["Si", 0.333, 0.9995, 0.052], ["Si", 0.1651, 0.1651, 0.0512], ["Si", 0.3325, 0.4998, 0.0518], ["Si", 0.4994, 0.8331, 0.0529], ["Si", 0.5005, 0.3335, 0.052], ["Si", 0.6661, 0.6665, 0.0524], ["Si", 0.8335, 0.9999, 0.0522], ["Si", 0.6668, 0.1667, 0.0519], ["Si", 0.8335, 0.4997, 0.0517], ["Si", 0.9998, 0.833, 0.0518], ["Si", 0.0002, 0.3334, 0.0519], ["C", 0.1667, 0.5, 0.0651], ["C", 0.3333, 0.8333, 0.0651], ["C", 0.1667, 1.0, 0.0651], ["C", 0.3333, 0.3333, 0.0651], ["C", 0.5, 0.6667, 0.0651], ["C", 0.5, 0.1667, 0.0651], ["C", 0.6667, 0.5, 0.0651], ["C", 0.8333, 0.8333, 0.0651], ["C", 0.6667, 1.0, 0.0651], ["C", 0.8333, 0.3333, 0.0651], ["C", 0.0, 0.6667, 0.0651], ["C", 0.0, 0.1667, 0.0651], ["Si", 0.1667, 0.5, 0.1044], ["Si", 0.3333, 0.8333, 0.1044], ["Si", 0.1667, 1.0, 0.1044], ["Si", 0.3333, 0.3333, 0.1044], ["Si", 0.5, 0.6667, 0.1044], ["Si", 0.5, 0.1667, 0.1044], ["Si", 0.6667, 0.5, 0.1044], ["Si", 0.8333, 0.8333, 0.1044], ["Si", 0.6667, 1.0, 0.1044], ["Si", 0.8333, 0.3333, 0.1044], ["Si", 0.0, 0.6667, 0.1044], ["Si", 0.0, 0.1667, 0.1044], ["C", 0.1667, 0.6667, 0.1175], ["C", 0.3333, 0.0, 0.1175], ["C", 0.1667, 0.1667, 0.1175], ["C", 0.3333, 0.5, 0.1175], ["C", 0.5, 0.8333, 0.1175], ["C", 0.5, 0.3333, 0.1175], ["C", 0.6667, 0.6667, 0.1175], ["C", 0.8333, 0.0, 0.1175], ["C", 0.6667, 0.1667, 0.1175], ["C", 0.8333, 0.5, 0.1175], ["C", 0.0, 0.8333, 0.1175], ["C", 0.0, 0.3333, 0.1175], ["Si", 0.1667, 0.6667, 0.1566], ["Si", 0.3333, 0.0, 0.1566], ["Si", 0.1667, 0.1667, 0.1566], ["Si", 0.3333, 0.5, 0.1566], ["Si", 0.5, 0.8333, 0.1566], ["Si", 0.5, 0.3333, 0.1566], ["Si", 0.6667, 0.6667, 0.1566], ["Si", 0.8333, 0.0, 0.1566], ["Si", 0.6667, 0.1667, 0.1566], ["Si", 0.8333, 0.5, 0.1566], ["Si", 0.0, 0.8333, 0.1566], ["Si", 0.0, 0.3333, 0.1566], ["C", 1.0, 0.5, 0.1695], ["C", 0.1667, 0.8333, 0.1695], ["C", 0.0, 0.0, 0.1695], ["C", 0.1667, 0.3333, 0.1695], ["C", 0.3333, 0.6667, 0.1695], ["C", 0.3333, 0.1667, 0.1695], ["C", 0.5, 0.5, 0.1695], ["C", 0.6667, 0.8333, 0.1695], ["C", 0.5, 1.0, 0.1695], ["C", 0.6667, 0.3333, 0.1695], ["C", 0.8333, 0.6667, 0.1695], ["C", 0.8333, 0.1667, 0.1695], ["Si", 1.0, 0.5, 0.2088], ["Si", 0.1667, 0.8333, 0.2088], ["Si", 0.0, 0.0, 0.2088], ["Si", 0.1667, 0.3333, 0.2088], ["Si", 0.3333, 0.6667, 0.2088], ["Si", 0.3333, 0.1667, 0.2088], ["Si", 0.5, 0.5, 0.2088], ["Si", 0.6667, 0.8333, 0.2088], ["Si", 0.5, 1.0, 0.2088], ["Si", 0.6667, 0.3333, 0.2088], ["Si", 0.8333, 0.6667, 0.2088], ["Si", 0.8333, 0.1667, 0.2088], ["C", 0.1667, 0.6667, 0.2219], ["C", 0.3333, 0.0, 0.2219], ["C", 0.1667, 0.1667, 0.2219], ["C", 0.3333, 0.5, 0.2219], ["C", 0.5, 0.8333, 0.2219], ["C", 0.5, 0.3333, 0.2219], ["C", 0.6667, 0.6667, 0.2219], ["C", 0.8333, 0.0, 0.2219], ["C", 0.6667, 0.1667, 0.2219], ["C", 0.8333, 0.5, 0.2219], ["C", 0.0, 0.8333, 0.2219], ["C", 0.0, 0.3333, 0.2219], ["H", 0.1667, 0.6667, 0.2441], ["H", 0.3333, 0.0, 0.2441], ["H", 0.1667, 0.1667, 0.2441], ["H", 0.3333, 0.5, 0.2441], ["H", 0.5, 0.8333, 0.2441], ["H", 0.5, 0.3333, 0.2441], ["H", 0.6667, 0.6667, 0.2441], ["H", 0.8333, 0.0, 0.2441], ["H", 0.6667, 0.1667, 0.2441], ["H", 0.8333, 0.5, 0.2441], ["H", 0.0, 0.8333, 0.2441], ["H", 0.0, 0.3333, 0.2441], ["O", 0.169, 0.837, 0.6023], ["O", 0.9453, 0.3262, 0.6515], ["O", 0.7438, 0.5869, 0.8314], ["Sn", 0.8031, 0.8608, 0.7429], ["O", 0.28, 0.4256, 0.796], ["Sn", 0.9691, 0.1944, 0.7861], ["O", 0.1361, 0.5405, 0.8184], ["O", 0.6902, 0.7995, 0.8121], ["Si", 0.6653, 0.682, 0.8361], ["O", 0.5774, 0.516, 0.7041], ["O", 0.7038, 0.455, 0.917], ["O", 0.8139, 0.8462, 0.703], ["Si", 0.8645, 0.8029, 0.9451], ["O", 0.8422, 0.1612, 0.9667], ["Si", 0.1671, 0.8337, 0.6356], ["O", 0.9984, 0.4848, 0.965], ["Si", 0.3341, 0.7265, 0.7137], ["O", 0.2323, 0.0325, 0.9221], ["Sn", 0.5737, 0.7576, 0.8932], ["O", 0.3873, 0.8906, 0.7241], ["Sn", 0.3781, 0.4925, 0.7135], ["O", 0.5848, 0.1969, 0.7513], ["O", 0.3815, 0.3112, 0.9199], ["O", 0.3392, 0.9386, 0.6464], ["O", 0.5196, 0.8477, 0.649], ["O", 0.3606, 0.6964, 0.9659], ["O", 0.5743, 0.0452, 0.7949], ["Sn", 0.1433, 0.5006, 0.6639], ["O", 0.1914, 0.5055, 0.9201], ["O", 0.4863, 0.4992, 0.6035], ["O", 0.5255, 0.1773, 0.9245], ["O", 0.1328, 0.1711, 0.6476], ["O", 0.8107, 0.6648, 0.9662], ["Sn", 0.5796, 0.5199, 0.9317], ["Si", 0.8336, 0.1665, 0.6375], ["Si", 0.6896, 0.3102, 0.9322], ["O", 0.4698, 0.7096, 0.6999], ["O", 0.6625, 0.1159, 0.6468], ["O", 0.4899, 0.503, 0.9667], ["Si", 0.3753, 0.1675, 0.9339], ["O", 0.1672, 0.3363, 0.6008], ["Sn", 0.8741, 0.5187, 0.6222], ["O", 0.0239, 0.5402, 0.8717], ["O", 0.2016, 0.6603, 0.6925], ["O", 0.8016, 0.5072, 0.6602], ["Sn", 0.1828, 0.5641, 0.776], ["Sn", 0.2425, 0.3667, 0.9027], ["O", 0.0447, 0.2202, 0.9113], ["Si", 0.5436, 0.1726, 0.7854], ["O", 0.2266, 0.8005, 0.9133], ["Sn", 0.6171, 0.4933, 0.6632], ["O", 0.8187, 0.2919, 0.9205], ["O", 0.576, 0.2543, 0.6993], ["Si", 0.9318, 0.6393, 0.7613], ["Si", 0.77, 0.4691, 0.8149], ["O", 0.8436, 0.6652, 0.6028], ["O", 0.2001, 0.4112, 0.8617], ["Sn", 0.3018, 0.3146, 0.6256], ["O", 0.9212, 0.7865, 0.7588], ["O", 0.105, 0.1342, 0.7725], ["Si", 0.0158, 0.017, 0.6359], ["Sn", 0.3068, 0.2712, 0.78], ["O", 0.3558, 0.1725, 0.9666], ["Sn", 0.2031, 0.6421, 0.8921], ["O", 0.3849, 0.7136, 0.8676], ["Sn", 0.9908, 0.3183, 0.9426], ["O", 0.0902, 0.6584, 0.6444], ["O", 0.6299, 0.3394, 0.7973], ["O", 0.0977, 0.6735, 0.758], ["O", 0.6439, 0.8366, 0.9679], ["O", 0.3183, 0.5146, 0.6455], ["O", 0.4194, 0.3729, 0.7449], ["O", 0.6575, 0.8242, 0.6019], ["O", 0.5165, 0.851, 0.9207], ["O", 0.1576, 0.3296, 0.9651], ["Si", 0.1497, 0.8655, 0.9322], ["O", 0.0146, 0.3709, 0.7663], ["O", 0.6747, 0.3346, 0.9654], ["O", 0.7103, 0.7768, 0.8648], ["O", 0.3311, 0.1742, 0.6027], ["O", 0.9505, 0.2046, 0.8261], ["O", 0.3816, 0.7163, 0.798], ["O", 0.5043, 0.9954, 0.6024], ["O", 0.9821, 0.8028, 0.924], ["O", 0.6943, 0.0201, 0.7032], ["O", 0.4326, 0.3306, 0.6564], ["O", 0.3047, 0.6073, 0.7398], ["O", 0.1931, 0.3921, 0.6948], ["O", 0.5979, 0.7576, 0.754], ["Sn", 0.9951, 0.3865, 0.8457], ["Sn", 0.4877, 0.6751, 0.6227], ["O", 0.8404, 0.1676, 0.6042], ["O", 0.0591, 0.8951, 0.6462], ["O", 0.4997, 0.9802, 0.9668], ["O", 0.4983, 0.5526, 0.8378], ["O", 0.0081, 0.4903, 0.6001], ["Sn", 0.5578, 0.0773, 0.7146], ["Si", 0.5049, 0.841, 0.9544], ["Si", 0.5033, 0.9827, 0.6351], ["O", 0.814, 0.5214, 0.7392], ["O", 0.9478, 0.949, 0.9643], ["O", 0.6328, 0.6838, 0.6538], ["O", 0.8132, 0.3752, 0.834], ["O", 0.4609, 0.5498, 0.9022], ["O", 0.8865, 0.5675, 0.7918], ["Sn", 0.5877, 0.8639, 0.7872], ["O", 0.6921, 0.3556, 0.604], ["O", 0.7178, 0.7437, 0.9245], ["O", 0.9946, 0.0013, 0.6029], ["O", 0.1658, 0.8441, 0.9649], ["Sn", 0.3294, 0.57, 0.8323], ["Sn", 0.6133, 0.3879, 0.731], ["Sn", 0.6744, 0.8611, 0.6775], ["O", 0.802, 0.0167, 0.7687], ["O", 0.3359, 0.6815, 0.6008], ["O", 0.8571, 0.0215, 0.6486], ["O", 0.3756, 0.1354, 0.7882]]}, "definitions": "The barrier for holes is the channel's valence edge less the insulator's, and that for electrons is the insulator's conduction edge less the channel's. By our own rule, the glass's valence edge passes over one filled level for every 20 anions, which in oxides usually puts it 0.2 to 0.7 eV under the highest, and with nitrogen can put it further. Its conduction edge passes over up to as many empty levels that are spread over fewer than ten atoms.", "notes_on_the_results": {"why_null": "Most of this design's stacks have no gap, so charge can cross their interfaces and pin the line-up. The mean barriers are left null, as are those of each stack with no gap."}, "run_times": ["r²SCAN and HSE06 on the channel's crystal (8 atoms): 8 s on 16 vCPUs (Intel Xeon).", "melt, quench and vibrations of the glass with PET-MAD, 6 runs (111 atoms): 2,092 to 2,720 s each on 4 vCPUs (AMD EPYC).", "r²SCAN relaxation of the glass in the DFT code, 6 runs (111 atoms): 182 to 500 s each on 16 vCPUs (AMD EPYC, Intel Xeon).", "levels of the glass in the DFT code, once with HSE06 and twice with dielectric-dependent PBE0, 6 runs (111 atoms): 338 to 710 s each on 16 vCPUs (AMD EPYC, Intel Xeon).", "melt and quench of the insulator on the channel with PET-MAD, 10 runs (285 atoms): 977 to 1,738 s each on 16 vCPUs (AMD EPYC, Intel Xeon).", "r²SCAN relaxation of the stack in the DFT code, 10 runs (381 atoms): 234 to 699 s each on 16 vCPUs (Intel Xeon)."]}